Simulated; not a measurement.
{"material": "amorphous As₂₀Si₉Te₄₁Se₃₀", "family": "infrared chalcogenide glasses", "design": {"base": "Te", "second": "Se", "second_percent": 30, "third": "Si", "third_percent": 9, "fourth": "As", "fourth_percent": 20}, "nominal_atomic_percent": {"As": 20.0, "Se": 30.0, "Si": 9.0, "Te": 41.0}, "method": "One cell of this glass, which learned potentials quenched from the melt and DFT then relaxed. One cell's values scatter about the glass's. The melts were cooled under a load, which was chosen to bring six trial glasses near their measured densities. So fast a quench leaves more disorder than a real glass has, and the composition may really crystallise or unmix. VASP then calculated the cells in r²SCAN+rVV10 at one k-point, without spin. A cell counts as relaxed if no force is over 0.15 eV/Å. A learned potential proposes how the ions follow a strain or a field, and directions in which it slides are pinned. That can leave one cell's modulus a fifth too high. The moduli are Voigt's averages, an upper bound. Neighbours are counted within 0.4 Å of the sum of their covalent radii but not across four-membered rings, and their means are over the atoms. The mean bond length averages each kind of bond's median. The formation energy is from the elements' crystals and molecules, whose runs had their own cutoff and k-meshes, with no correction. The electrons' responses are plain r²SCAN's. The spectrum is of independent electrons on a finer mesh, with the empty bands raised by HSE06's shift. Tauc's line is fitted where α is 100,000 to 400,000 per cm. The index is at 1550 nm, from that spectrum alone. The index leaves out the defects' absorption, below the Tauc gap or under 0.25 eV in r²SCAN. A nearly gapless cell's index can be a fifth from the others'.", "check_against_measurements": {"summary": "Against measurements on chalcogenide films and glasses, this method's mean error, and its root-mean-square error in a change, were: density 3% low and 4% (32 cases, and 1 with no value); Young's modulus 14% low and 20% (32 cases); index 7% high and 11% (18 cases); dielectric constant κ 4% high and 24% (8 cases, and 2 with no value); Tauc gap 22% low and 29% (27 cases). Over amorphous materials of all sorts, they were 1% high and 2% for 50 bond lengths, and 1% high and 13% for 53 coordination numbers. Between like materials the Tauc gap did no better than predicting no change. There were too few cases to judge dielectric constant κ. No formation energy or thermal conductivity was compared.", "properties": {"density": {"bar": "met", "least_change_taken_as_resolved": "10%"}, "Young's modulus": {"bar": "missed, with an error in a change of 20%, against a bar of 13% and 44% for predicting no change", "least_change_taken_as_resolved": "22%"}, "refractive index": {"bar": "missed, with an error in a change of 11%, against a bar of 3.5% and 22% for predicting no change", "least_change_taken_as_resolved": "13%"}, "mean bond length": {"bar": "missed, with an error in a change of 2.7% among films, against a bar of 2% and 22% for predicting no change", "least_change_taken_as_resolved": "4%"}, "mean coordination number": {"bar": "missed, with an error in a change of 13% (15% among films), against a bar of 10% and 69% for predicting no change", "least_change_taken_as_resolved": "17%"}}, "failed": {"Tauc gap, between like materials": "an error in a change of 29%, against a bar of 9% and 24% for predicting no change"}}, "atoms_in_the_cell": {"As": 20, "Se": 30, "Si": 9, "Te": 41}, "density_g_per_cm3": 4.759, "youngs_modulus_gpa": 17.186, "mean_coordination": 2.44, "mean_bond_length_angstrom": 2.531, "formation_energy_ev_per_atom": -0.049, "static_dielectric_constant": 15.196, "refractive_index": 3.309, "tauc_gap_ev": 0.98, "bulk_modulus_gpa": 13.082, "shear_modulus_gpa": 6.708, "electronic_dielectric_constant": 10.187, "hse06_gap_between_levels_at_gamma_ev": 1.302, "failures": [], "structure_from_the_learned_potential": {"cubic_cell_side_angstrom": 14.753, "positions_angstrom": {"As": [[7.399, 11.18, 9.444], [2.414, 4.542, 7.192], [12.206, 8.448, 4.108], [8.629, 13.82, 11.916], [2.182, 4.107, 14.253], [6.486, 1.244, 1.217], [7.416, 1.679, 6.349], [1.096, 14.365, 9.255], [8.775, 5.239, 7.014], [13.709, 2.818, 1.785], [1.368, 7.849, 14.704], [13.257, 14.02, 1.481], [5.073, 9.188, 7.632], [1.244, 2.405, 4.382], [13.759, 11.851, 11.243], [2.873, 13.141, 13.3], [1.767, 1.994, 9.16], [5.359, 2.593, 7.49], [10.544, 12.844, 10.649], [14.129, 6.638, 0.85]], "Se": [[4.345, 0.235, 7.695], [3.29, 11.861, 6.215], [9.492, 10.687, 10.492], [7.261, 8.904, 8.634], [7.221, 11.166, 2.835], [6.868, 12.237, 6.487], [0.824, 4.069, 2.666], [0.165, 10.892, 13.112], [9.996, 0.903, 12.754], [12.509, 12.201, 5.103], [0.982, 7.445, 12.334], [11.925, 9.915, 7.71], [2.395, 6.709, 6.063], [12.35, 12.959, 14.12], [4.954, 13.141, 14.494], [12.405, 8.873, 11.041], [7.065, 3.915, 10.31], [14.526, 7.22, 8.761], [0.532, 9.68, 5.973], [3.024, 6.223, 0.395], [5.388, 14.307, 4.1], [0.346, 10.998, 9.359], [9.199, 13.858, 3.964], [11.247, 0.67, 1.588], [4.074, 3.573, 5.686], [12.677, 8.137, 14.424], [8.61, 13.157, 0.246], [10.881, 10.851, 2.046], [0.377, 3.566, 6.372], [14.427, 10.612, 2.342]], "Si": [[4.934, 13.438, 6.169], [13.04, 10.048, 5.684], [0.294, 7.459, 6.522], [7.171, 12.888, 4.326], [9.141, 12.29, 2.29], [13.996, 8.849, 12.686], [12.701, 12.023, 2.799], [10.558, 14.285, 14.495], [13.611, 9.263, 9.114]], "Te": [[12.447, 1.945, 9.293], [10.606, 3.21, 4.61], [6.209, 7.761, 5.643], [11.586, 4.43, 2.272], [3.509, 9.656, 2.867], [9.285, 2.802, 7.798], [9.834, 8.515, 5.209], [5.883, 0.649, 13.503], [6.851, 5.105, 1.17], [10.95, 4.718, 10.68], [4.679, 7.167, 3.371], [6.615, 8.769, 0.142], [7.521, 14.654, 9.695], [8.764, 6.76, 3.308], [6.994, 4.969, 12.628], [3.469, 10.504, 10.385], [3.881, 10.179, 0.19], [3.65, 7.905, 9.443], [4.695, 3.121, 1.751], [9.362, 7.764, 0.836], [7.808, 3.052, 4.152], [3.557, 2.002, 11.094], [10.508, 6.435, 8.566], [1.48, 13.379, 5.188], [2.863, 0.707, 1.937], [6.456, 5.469, 8.342], [9.778, 5.763, 12.944], [3.855, 13.726, 10.948], [1.485, 12.571, 2.56], [14.613, 14.321, 11.551], [6.566, 8.186, 12.22], [13.689, 0.036, 7.741], [1.659, 0.616, 14.26], [5.97, 10.94, 11.701], [8.461, 2.892, 0.655], [9.943, 14.093, 8.397], [14.23, 4.541, 14.017], [13.671, 1.201, 4.083], [13.364, 6.303, 5.084], [3.156, 4.699, 11.873], [14.63, 3.356, 10.35]]}}, "structure_relaxed_by_dft": {"cubic_cell_side_angstrom": 14.832, "positions_angstrom": {"As": [[7.601, 11.396, 9.657], [2.481, 4.444, 7.299], [12.416, 8.545, 4.202], [9.315, 13.898, 11.746], [2.129, 4.092, 13.99], [6.331, 0.853, 0.777], [7.405, 1.707, 5.979], [1.2, 14.3, 9.447], [8.644, 5.495, 6.942], [13.695, 2.807, 1.845], [1.539, 7.751, 0.028], [13.39, 14.172, 1.911], [5.243, 9.635, 7.54], [1.074, 2.413, 4.529], [13.748, 11.859, 11.548], [2.928, 13.136, 13.407], [1.688, 1.896, 9.286], [5.427, 2.508, 7.306], [10.992, 12.863, 10.191], [14.329, 6.683, 1.028]], "Se": [[4.422, 0.309, 7.771], [3.251, 12.022, 6.511], [9.74, 10.786, 10.531], [7.361, 9.206, 8.656], [7.231, 11.308, 2.792], [6.904, 12.392, 6.499], [0.753, 4.026, 2.737], [0.178, 10.846, 13.334], [10.707, 0.725, 12.826], [12.537, 12.212, 5.416], [0.985, 7.471, 12.512], [11.931, 9.756, 7.878], [2.485, 6.735, 6.371], [12.71, 12.959, 14.569], [4.642, 12.584, 0.153], [12.437, 8.776, 11.297], [6.761, 4.071, 10.074], [14.628, 7.22, 8.977], [0.542, 9.74, 6.273], [3.063, 5.984, 0.393], [5.272, 14.343, 4.131], [0.17, 11.021, 9.62], [9.099, 14.07, 3.868], [11.292, 0.623, 1.76], [4.005, 3.535, 5.632], [12.781, 8.133, 14.737], [8.831, 13.201, 0.127], [10.937, 11.001, 2.232], [0.339, 3.658, 6.495], [14.457, 10.725, 2.626]], "Si": [[4.936, 13.548, 6.24], [13.113, 10.038, 5.917], [0.349, 7.496, 6.748], [7.133, 13.004, 4.318], [9.159, 12.432, 2.262], [14.039, 8.83, 12.943], [12.72, 12.144, 3.106], [10.884, 14.258, 14.697], [13.615, 9.226, 9.36]], "Te": [[12.441, 1.508, 9.249], [10.39, 3.735, 4.446], [6.399, 8.154, 5.594], [11.63, 4.54, 2.059], [3.316, 9.741, 3.163], [9.118, 2.979, 7.51], [9.926, 8.551, 5.055], [6.429, 1.05, 12.97], [7.262, 4.815, 0.864], [10.673, 4.344, 10.564], [4.79, 7.396, 3.459], [6.317, 8.373, 14.734], [8.25, 0.559, 9.88], [9.107, 7.012, 2.917], [6.851, 4.945, 12.492], [3.834, 10.862, 10.458], [3.289, 10.343, 0.483], [3.554, 8.441, 9.206], [4.706, 2.794, 1.481], [8.972, 8.639, 0.652], [7.598, 3.326, 3.878], [3.429, 2.149, 11.248], [10.608, 6.24, 8.541], [1.455, 13.528, 5.421], [2.811, 0.717, 1.98], [6.372, 5.861, 8.27], [9.676, 5.373, 12.856], [4.515, 14.12, 11.544], [1.43, 12.603, 2.817], [14.724, 14.304, 11.692], [6.531, 7.932, 12.009], [14.006, 14.643, 7.758], [1.529, 0.347, 14.452], [6.269, 10.857, 11.903], [8.405, 2.407, 0.17], [9.946, 14.012, 8.096], [14.298, 4.61, 14.211], [13.484, 1.405, 4.272], [13.552, 6.384, 5.18], [2.869, 4.913, 11.623], [14.472, 3.131, 10.377]]}}, "run_times": ["melt and quench on a learned NEP in LAMMPS, and an anneal on PET-MAD-S 1.6, 6 runs (100 atoms): 1,226 to 1,433 s each on 4 vCPUs (AMD EPYC).", "r²SCAN+rVV10 relaxation in VASP, 6 runs (100 atoms): 904 to 2,633 s each on 16 vCPUs (AMD EPYC, Intel Xeon).", "r²SCAN response to a field in VASP, 3 runs (100 atoms): 1,656 to 2,762 s each on 16 vCPUs (AMD EPYC, Intel Xeon).", "r²SCAN+rVV10 force constants in VASP, 3 runs (100 atoms): 679 to 1,022 s each on 16 vCPUs (AMD EPYC).", "r²SCAN+rVV10 elastic constants in VASP, 6 runs (100 atoms): 1,016 to 2,105 s each on 16 vCPUs (AMD EPYC, Intel Xeon).", "HSE06 levels in VASP, 4 runs (100 atoms): 185 to 376 s each on 16 vCPUs (AMD EPYC, Intel Xeon).", "r²SCAN optical spectrum in VASP, 4 runs (100 atoms): 469 to 780 s each on 16 vCPUs (AMD EPYC, Intel Xeon).", "r²SCAN response to a field in VASP, with no result: 118 s on 16 vCPUs (AMD EPYC)."]}